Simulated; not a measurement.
{"formula": "Cs2PtBr6", "space_group": "Fm-3m", "property": "band gap under pressure", "method": {"name": "r²SCAN+rVV10, from cells of slightly less and more volume with the shape and atoms relaxed, at 0 K", "program": "dft", "known_error": "In our tests of r²SCAN on nine mostly stiff crystals without moments, the gap's dE/d ln V was on average 1.0 eV from the measured one and its dE/dP 7 meV per GPa, though a soft crystal's error per GPa can be many times that."}, "notes": ["The slopes leave out spin–orbit coupling, which can change them.", "The remaining notes are on the crystal's structure and ground state.", "In our tests on compounds of Rh, Ir, Pd, Pt or Au with oxygen or a halogen, the gap in r²SCAN+rVV10 was typically 30 to 50% narrower than HSE06's, which may itself be too wide."], "structure": {"cell": {"a": 10.586}, "sites": [["Cs", "8c", 0.25, 0.25, 0.25], ["Pt", "4a", 0, 0, 0], ["Br", "24e", 0.2353, 0, 0]], "relaxed_in": "r²SCAN+rVV10", "starting_structure": "a calculated one from the Materials Project"}, "values": {"gap_slope_with_pressure_meV_per_GPa": -136, "gap_slope_with_log_volume_eV": 2.12, "least_direct_gap_slope_with_log_volume_eV": 2.05, "hydrostatic_bulk_modulus_GPa": 15.6}, "ground_state": {"method": "r²SCAN+rVV10", "program": "dft", "energy_above_hull_meV_per_atom": 0, "band_gap_eV": 1.45, "band_gap_with_spin_orbit_eV": 1.4, "magnetic_order": "none"}, "notes_on_the_results": {"notes": ["With 2% less and more volume (steps of 0.02 in ln V), and the shape and atoms relaxed, the pressure changes by +0.33 and −0.29 GPa, which is a bulk modulus of 15.6 GPa.", "The r²SCAN+rVV10 gap changes by −43 meV when squeezed and by +42 meV when stretched, so dE/d ln V is 2.12 eV and dE/dP is −136.2 meV per GPa.", "The least direct gap changes by −42 meV when squeezed and by +41 meV when stretched, so its dE/d ln V is 2.05 eV and its dE/dP is −131.7 meV per GPa."]}, "run_times": {"this_property": ["r²SCAN+rVV10 relaxation in a fixed cell, 3 runs (9 atoms, 5×5×5 k-mesh): from 9 s to 14 s (both of those: 3 steps) on 4 vCPUs (AMD EPYC), summing to 33 s.", "r²SCAN+rVV10 single point with band energies, 3 runs (9 atoms, 3×3×3 k-mesh, bands at 9 k-points): 7 to 11 s each on 4 vCPUs (AMD EPYC), summing to 25 s.", "Together these used 3.9 vCPU-minutes."]}}